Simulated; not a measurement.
{"property": "binding of a point defect to a dislocation", "host": "AlAs", "host_structure": "zinc-blende", "dislocation": "90° Shockley partial", "burgers_vector": "1/6⟨112⟩, 2.32 Å long", "line": "⟨110⟩", "glide_plane": "{111}", "core": "As core", "form": "glide set, with the double-period reconstruction", "defect": "In in place of Al", "series": ["Substitutes for Al, and its vacancy, at the 90° Shockley partial (As core; double period) in AlAs, by defect", "In in place of Al at the dislocations of AlAs, by dislocation"], "definition": "The defect's energy in the perfect crystal less that at its best place found at the core, each over the same cell without it, so that a positive value means attraction. The defect is defined by the atoms added and removed, and may take any shape. The main value has the Fermi level at the middle of each method's own gap, and on each side the charge that HSE06 makes stable there, among those found. The cores' own bands keep their filling.", "cell": "A periodic cell of 576 atoms, 16.1 Å long along the line, has two straight dislocations of opposite sign, joined by a ribbon of intrinsic stacking fault. Each lies 20 Å from the nearest other, and the cell was strained to cancel its mean stress, except along the line. The two cores are chemically unlike, and can carry opposite charges, which shifts each one's electrostatic potential. One dislocation takes the defect.", "method": "Plane-wave PAW DFT in our DFT code, at 0 K, with no vibrations or spin–orbit coupling. Every run has a cutoff of 330 eV (the middle of its fade, and below the program's default for many elements), with our DFT code's larger frozen core for As, and Gaussian smearing of 0.01 eV. r²SCAN relaxed the structures, at its own lattice. The values in HSE06 and a dielectric-dependent r²SCAN hybrid (12.1% exact exchange, which is 1/ε∞ in r²SCAN) are single points on those. Each supercell's energy follows our DFT code's search for lower electronic states, magnetic ones included. The reference is a perfect supercell of 576 atoms with the same length along the line. Forces are under 0.02 eV/Å, at the k-point (¼, ¼, ¼). Charged cells have Kumagai and Oba's correction, with r²SCAN's static permittivity (a mean of 10.3), and the two cells are aligned by the potential at the atoms farthest from the cores. A charge counts only where our own test finds its carriers bound to the defect, and not spread through the cell or along a core. A carrier that only a hybrid's own relaxation would trap is missed.", "search": "At the core the learned potential PET-MAD made 65 relaxations, from unlike sites and from random leaps. At each charge of the main search another learned potential relaxed 45 starts. DFT relaxed 25 structures: the lowest of those and some sites picked for their strain or bonding, and at other charges its own lowest and some with a bond opened. The perfect crystal was searched likewise, with 4 in DFT.", "known_errors": "This kind of calculation missed its small check against measurements. In Si, r²SCAN binds neutral O 44% and neutral B 90% more strongly than measured, and neutral Au 53% more weakly, though measurements average over sites. A weaker check of sites, mostly against images of nitride alloys, passed with 9 of 10: in eight cases in GaN, AlN and diamond (four from one experiment) r²SCAN puts the solute on the observed side of the core, as its size alone would, and in GaN it picks the dislocation that gathers more Al, but not the one that gathers more Mg. Binding energies in other hosts, and the charge levels, are unchecked. In 15 repeats, a cell with 1.8 times the atoms changed r²SCAN's binding by 0.025 eV (3%) on average, and by up to 0.08 eV (20%) for a charged dopant in GaAs. In 5, a longer line changed it by 0.016 eV (1%) on average. In 29 random cases, two searches from different seeds, one twice as wide and neither with exchanges of atoms, gave main values within 0.05 eV in 25. For a vacancy and an interstitial in SiC they differed by 0.6 and 0.7 eV (19 and 66%). In 6 cases the energy at some charge differed by over 0.1 eV, so the other charges and the levels are less sure. On 67 bindings in 14 semiconductors, r²SCAN in VASP differed by 0.024 eV (2%) on average, and at most by 0.18 eV (43%), for Cu in InP. That leaves out five in which VASP ended in another spin state, and those in which it gave no value. In 58 tests of r²SCAN, PBEsol and RPBE on small cells, these settings gave forces within 0.5% of those at 600 eV with the default cores.", "doubts": ["Some of these results are doubtful; see the notes after them."], "charge": {"at_the_core": 0, "in_the_perfect_crystal": 0}, "binding_energy_eV": {"r²SCAN": 0.25, "HSE06": 0.24, "dielectric-dependent r²SCAN hybrid": 0.25}, "second_code": {"about": "r²SCAN single points on the same structures and k-points, in VASP at 520 eV with its own PAW files and from the same starting moments, with the charge 0 on both sides."}, "by_charge": {"+2": {"r²SCAN at the core": "changes the other dislocation's bonds, probably by passing carriers to it", "r²SCAN in the perfect crystal": "leaves holes in a band"}, "0": {"r²SCAN at the core": "4 As at 2.61–2.70 Å, 0.0 μB", "r²SCAN in the perfect crystal": "4 As at 2.60–2.61 Å, 0.0 μB"}, "−2": {"r²SCAN at the core": "5 As at 2.64–2.96 Å, 0.0 μB", "r²SCAN in the perfect crystal": "leaves electrons in a band"}, "−3": {"r²SCAN at the core": "5 As at 2.65–3.25 Å, 1.0 μB, but not stable while the clean core is neutral, so the core itself may hold these carriers", "r²SCAN in the perfect crystal": "not calculated"}}, "charge_levels": {"about": "Transitions between the charges that count, in eV above the perfect crystal's valence edge, so with no shallow, hydrogen-like ones. HSE06 has only the charges that r²SCAN makes stable, or nearly so, in or near its gap, at the core or in the crystal. The core's are given only within the window in which the clean core stays neutral, as judged by the clean array's bands and by opening a bond to trap two carriers. Here it's narrowed by a deeper trap, which separate runs found by relaxing a guest's charged form without the guest.", "r²SCAN": {"crystal's_gap": 1.81, "in_the_perfect_crystal": "none found", "window": [0.78, 0.96], "at_the_core": {"0/−2": 0.84}, "binding_eV_with_the_Fermi_level_at_the_window's_ends": [0.25]}, "HSE06": {"crystal's_gap": 2.09, "in_the_perfect_crystal": "none found", "window": [0.77, 1.23], "at_the_core": {"0/−2": 1.11}, "binding_eV_with_the_Fermi_level_at_the_window's_ends": [0.24]}}, "by_place": {"about": "r²SCAN's binding at each unlike place that it relaxed, with the charge 0 there and in the perfect crystal. It leaves out 2 where the defect didn't hold that charge or the other dislocation changed, which may be lower.", "columns": ["x from the core's middle (Å)", "y", "the clean site's volume (% over the crystal's)", "nearest atoms", "binding (eV)"], "rows": [[2.6, 3.8, 5.0, "4 As at 2.61–2.70 Å"], [-1.0, 3.8, 3.7, "4 As at 2.61–2.68 Å", 0.22], [-1.0, 3.8, 4.8, "4 As at 2.63–2.66 Å", 0.2], [4.2, 0.6, 5.1, "4 As at 2.57–2.69 Å", 0.16], [1.0, 0.7, 2.5, "4 As at 2.60–2.66 Å", 0.11], [-11.3, -9.3, 0.0, "4 As at 2.60–2.61 Å", 0.0, "between the dislocations"], [-2.1, -6.2, -3.6, "4 As at 2.57–2.58 Å", -0.18]]}, "structures_in_r²SCAN": {"about": "Of the main states. Atoms are given in Å from the guest, with z along the line, and at the core y normal to {111}. The crystal's nearest neighbours are 2.46 Å apart. A Löwdin charge depends on its basis, and suits only a comparison of the two places.", "clean_core": {"period_ang": 8.03, "in_8.03_ang_of_line": {"rings_of_3_4_5_or_7_atoms": {"5": 4, "7": 8}, "atoms_without_their_four_usual_neighbours": {"As bonded to 3 Al and 1 As": 4}}, "shortest_and_longest_bonds_ang": {"Al–As": [2.39, 2.56], "As–As": [2.51, 2.51]}, "least_and_greatest_bond_angle_deg": [94, 133]}, "at_the_core": {"ang_from_the_core's_middle": 4.6, "side": "away from the extra half-plane (stretched)", "clean_site's_Voronoi_volume_percent_over_the_crystal's": 5.0, "clean_site's_neighbours": {"As": 4}, "nearest_atoms": "4 As at 2.61–2.70 Å", "ang_off_its_site": 0.02, "host_atoms_that_moved_over_0.3_bonds": 0, "Lowdin_charge_e": 0.31, "moment_added_to_the_cell_muB": 0.0, "atoms": ["In 0.00 0.00 0.00", "As 1.34 -0.76 2.11", "As 1.37 -0.79 -2.11", "As -0.03 2.64 0.00", "As -2.56 -0.84 0.15", "Al 0.10 0.12 -4.02", "Al 1.58 -3.19 1.90", "Al -3.58 0.05 -1.93", "Al 0.10 0.11 4.07", "Al 2.33 3.42 -0.02", "Al -1.20 3.42 2.03", "Al -1.20 3.43 -2.02", "Al 3.65 0.12 1.99", "Al 3.66 0.13 -2.04", "Al -3.60 0.05 2.16", "As 0.61 -4.19 -0.26", "Al 1.80 -3.22 -2.18"]}, "in_the_perfect_crystal": {"nearest_atoms": "4 As at 2.60–2.61 Å", "ang_off_its_site": 0.0, "host_atoms_that_moved_over_0.3_bonds": 0, "Lowdin_charge_e": 0.29, "moment_added_to_the_cell_muB": 0.0, "relaxation_volume_from_the_cell's_pressure_ang3": 9.7, "atoms": ["In 0.00 0.00 0.00", "As 1.23 -0.87 2.12", "As 1.23 -0.87 -2.12", "As 0.00 2.60 0.00", "As -2.46 -0.87 0.00", "Al 0.00 0.00 4.05", "Al 0.00 0.00 -4.05", "Al 2.34 3.31 0.00", "Al 3.51 0.00 2.03", "Al 3.51 0.00 -2.03", "Al -2.34 -3.31 0.00", "Al -1.17 3.31 2.03", "Al -3.51 0.00 2.02", "Al 1.17 -3.31 2.03", "Al 1.17 -3.31 -2.03", "Al -1.17 3.31 -2.03", "Al -3.51 0.00 -2.03"]}}, "notes_on_the_results": {"doubts": ["At the main charge, a state 0.09 eV lower in r²SCAN was set aside, as the other dislocation's bonds had changed in it."]}, "run_times": ["r²SCAN relaxation of the host alone in the dipole's cell, with a search for lower electronic states, in our DFT code (576 atoms): 30 s on one H100.", "a search of a defect's sites and shapes, with the learned potential PET-MAD, 2 runs (576 atoms): 160 to 173 s each on 16 vCPUs (AMD EPYC, Intel Xeon).", "r²SCAN relaxation of the defect in the dipole's cell, with a search for lower electronic states, in our DFT code, 25 runs (576 atoms): 29 to 226 s each on one H100.", "relaxations with a learned potential, and not DFT, 7 runs (576 atoms): 4 to 26 s each on one shared H100.", "r²SCAN relaxation of the host after the guest has left, in the dipole's cell, with a search for lower electronic states, in our DFT code, 4 runs (576 atoms): 52 to 222 s each on one H100.", "HSE06 single point of the defect in the dipole's cell, with a search for lower electronic states, in our DFT code, 3 runs (576 atoms): 49 to 53 s each on one H100.", "HSE06 single point of the host alone in the dipole's cell, with a search for lower electronic states, in our DFT code (576 atoms): 49 s on one H100.", "r²SCAN relaxation of carriers that the clean core traps, in the dipole's cell, with a search for lower electronic states, in our DFT code, 2 runs (576 atoms): 32 to 213 s each on one H100.", "HSE06 single point of carriers that the clean core traps, in the dipole's cell, with a search for lower electronic states, in our DFT code (576 atoms): 50 s on one H100.", "dielectric-dependent r²SCAN hybrid single point of the defect in the dipole's cell, with a search for lower electronic states, in our DFT code (576 atoms): 70 s on one H100.", "dielectric-dependent r²SCAN hybrid single point of the host alone in the dipole's cell, with a search for lower electronic states, in our DFT code (576 atoms): 77 s on one H100.", "r²SCAN relaxation of the host alone in the perfect supercell, with a search for lower electronic states, in our DFT code (576 atoms): 24 s on one H100.", "r²SCAN relaxation of the defect in the perfect supercell, with a search for lower electronic states, in our DFT code, 4 runs (576 atoms): 26 to 35 s each on one H100.", "HSE06 single point of the defect in the perfect supercell, with a search for lower electronic states, in our DFT code (576 atoms): 51 s on one H100.", "HSE06 single point of the host alone in the perfect supercell, with a search for lower electronic states, in our DFT code (576 atoms): 50 s on one H100.", "dielectric-dependent r²SCAN hybrid single point of the defect in the perfect supercell, with a search for lower electronic states, in our DFT code (576 atoms): 71 s on one H100.", "dielectric-dependent r²SCAN hybrid single point of the host alone in the perfect supercell, with a search for lower electronic states, in our DFT code (576 atoms): 72 s on one H100."]}